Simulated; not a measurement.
{"formula": "Sr3Cu2Sc2O5S2", "space_group": "I4/mmm", "property": "a U for most anions' p and metals' d shells, and the gap", "method": {"name": "ACBN0, starting from the crystal as relaxed in r²SCAN", "program": "Octopus 16.4; Quantum ESPRESSO 7.5", "run_in": "PBEsol+U by ACBN0", "as_run": ["Octopus calculated a U, less its J, for each shell below, from its own orbitals and occupations by ACBN0, self-consistently in PBEsol, without spin or spin–orbit coupling and with no atom moved."], "by_quantity": ["band gap: PBEsol with ACBN0's U's"], "in_general": "ACBN0 gives most anions' p shells and most metals' filled or filling d shells a U, from their Hartree–Fock energy, self-consistently in PBEsol without spin–orbit coupling. Its orbitals aren't orthogonalised, which can change gaps by 1 eV. A magnet starts from its ground state's order, and its orbitals' states aren't searched. On 67 crystals, four magnetic, our tests missed measured gaps by 0.5 eV on average, and by up to 2.4. Octopus calculates the U's and the bands, and Quantum ESPRESSO checks the gap with the same U's. Our own scripts read the gaps from them."}, "notes": ["Octopus calculated a U, less its J, for each shell below, from its own orbitals and occupations by ACBN0, self-consistently in PBEsol, without spin or spin–orbit coupling and with no atom moved.", "The band edges were sought on the k-mesh, and at the ground state's own edges and nearest valleys."], "structure": {"cell": {"a": 4.068, "c": 25.936}, "sites": [["Sr", "2a", 0, 0, 0], ["Sr", "4e", 0, 0, 0.1445], ["Cu", "4d", 0, 0.5, 0.25], ["Sc", "4e", 0, 0, 0.4237], ["O", "2b", 0, 0, 0.5], ["O", "8g", 0, 0.5, 0.0864], ["S", "4e", 0, 0, 0.3009]], "relaxed_in": "r²SCAN", "starting_structure": "a measured one from the Crystallography Open Database"}, "values": {"band_gap_by_ACBN0_in_eV": 2.4, "mean_U_of_the_most_electronegative_anion's_p_shell_by_ACBN0_in_eV": 5.4}, "notes_on_the_results": {"notes": ["Hubbard U: Cu 3d 5.41, Sc 3d 0.24, O1 2p 6.23, O2 2p 5.14 and S 3p 1.10 eV. No other shell gets one. A state counts towards a U by its share on that shell, so the U is smaller, often by half, where the shell's band mixes with another.", "Band gap: those U's give 2.40 eV (Quantum ESPRESSO, which checks it, gives 2.42 eV). It is direct. In plain PBEsol, on the same structure, the gap is 1.63 eV."]}, "run_times": {"this_calculation": ["Octopus, PBEsol ACBN0 self-consistent DFT+U ground state with a second run without U (14 atoms, 32 k-points, 34×78×24 real-space grid): 36 min on 16 vCPUs (AMD EPYC)."]}}